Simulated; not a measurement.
{"conductor": "Nb (bcc)", "boundary": "Σ3 (552)/(112)[1-10] asymmetric tilt boundary", "disorientation_deg": 60.0, "series": ["The resistance of grain boundaries in Nb (bcc): the misorientation of the (111) twin, on other planes through [1-10]", "The resistance of the Σ3 (552)/(112)[1-10] asymmetric tilt boundary in cubic conductors"], "method": "Landauer transmission at zero bias between two semi-infinite perfect crystals, from plane-wave PAW DFT in our DFT code, in r²SCAN, PBEsol and LAK (the meta-GGA of Lebeda, Aschebrock and Kümmel), all on one structure. The junction's potential comes from a slab of 111 atoms, with about 15 Å or more of each crystal, k-points that span 38 Å or more, a Gaussian smearing of 0.1 eV and no search for lower electronic states. Each crystal's potential comes from a bulk run of its own. The plane waves fade out smoothly around 330 eV in r²SCAN, 300 eV in PBEsol and 570 eV in LAK. The conductance per area, G, is averaged over the electrons' energies at 300 K, with the atoms at rest, and is summed over 209 inequivalent k-points in r²SCAN, which the program refined. With G₁ and G₂ the perfect crystals' ballistic conductances, the specific resistance is 1/G − (1/G₁ + 1/G₂)/2, a formula that takes the arriving electrons' directions to be randomised. 1 fΩ m² is 10⁻¹⁵ Ω m². In r²SCAN, PBEsol and LAK we left out the program's second self-consistent run, at 300 K and on refined k-points.", "structure_found_by": "The clean boundary is flat, ordered and at 0 K. 2,797 trials on interatomic potentials, ranked by the learned potential PET-MAD, proposed its forms. r²SCAN relaxed the best in a periodic bicrystal, whose boundaries are about 14 Å apart, and this is the lowest that ended soundly, or the simplest that ties with it. It was then set between two perfect crystals at r²SCAN's lattice, which were held at the offset of that bicrystal's grains, and r²SCAN relaxed the 20 Å between them again, in a slab with about 7 Å or more of each.", "tests": "On 15 ordered grain boundaries in 11 conductors, 25 Å of each crystal in the slab changed the resistance by at most 0.5%. Relaxing a region about 10 Å thicker around each of those boundaries changed its resistance by at most 2%. As a second code, SIESTA with TBtrans repeated 200 of our smaller ordered boundaries in PBEsol, on the same structures and by the same formula. Of those, 95 had a guest, and 183 were drawn at random. It gave no result on 2 more. Our DFT code's whole resistance differed from SIESTA's by a median 1.3%, and by at most 20%.", "lab_check": "This method missed its lab check. As a share of what measured polycrystals show for each boundary crossed, which is itself uncertain by up to twofold, the median resistance of clean coincidence boundaries was about 90% in Al, 20% in Cu and 20% in Ni. Against less certain measurements it was about 50% in Au and 80% in Mo. Aluminium's coherent twin resisted 9 times as much as in its one measurement, in each of two programs. Earlier studies by this method missed too, as real boundaries in bulk metals resisted more than the calculated ones.", "doubts": ["Some of these results are doubtful; see the notes after them."], "results": {"r²SCAN": {"specific_resistance_fOhm_m2": 0.522, "conductance_per_fOhm_m2": 0.9473, "perfect_crystal's_ballistic_conductance_per_fOhm_m2": {"lower grain": 1.87, "upper grain": 1.88}, "percent_of_channels_reflected": {"lower grain": 49.2, "upper grain": 49.7}, "percent_that_must_reflect_for_want_of_a_channel_at_the_same_wavevector_of_this_cell": {"lower grain": 10.0, "upper grain": 11.0}, "program's_estimate_of_the_k_sum's_error_in_the_conductance_percent": 0.5}, "PBEsol": {"specific_resistance_fOhm_m2": 0.509, "conductance_per_fOhm_m2": 0.9645, "perfect_crystal's_ballistic_conductance_per_fOhm_m2": {"lower grain": 1.89, "upper grain": 1.9}, "percent_of_channels_reflected": {"lower grain": 48.9, "upper grain": 49.2}, "percent_that_must_reflect_for_want_of_a_channel_at_the_same_wavevector_of_this_cell": {"lower grain": 10.0, "upper grain": 11.0}, "program's_estimate_of_the_k_sum's_error_in_the_conductance_percent": 0.6}, "LAK": {"specific_resistance_fOhm_m2": 0.538, "conductance_per_fOhm_m2": 0.9271, "perfect_crystal's_ballistic_conductance_per_fOhm_m2": {"lower grain": 1.84, "upper grain": 1.86}, "percent_of_channels_reflected": {"lower grain": 49.5, "upper grain": 50.1}, "percent_that_must_reflect_for_want_of_a_channel_at_the_same_wavevector_of_this_cell": {"lower grain": 10.0, "upper grain": 11.0}, "program's_estimate_of_the_k_sum's_error_in_the_conductance_percent": 0.6}}, "range_across_methods_as_percent_of_their_mean": 5.5, "resistivity_that_one_such_boundary_across_a_line_every_10_nm_would_add_uOhm_cm": {"r²SCAN": 5.22, "PBEsol": 5.09, "LAK": 5.38}, "copper_calculated_likewise": {"boundary": "Σ5 (210)[001] symmetric tilt boundary", "specific_resistance_fOhm_m2": {"r²SCAN": 0.142, "PBEsol": 0.14, "LAK": 0.146}, "this_boundary's_over_that": {"r²SCAN": 3.7, "PBEsol": 3.6, "LAK": 3.7}}, "the_boundary": {"about": "In r²SCAN, for the clean boundary in the periodic bicrystal. A bond joins atoms within 3.99 Å. An atom is disturbed if its neighbours lie, as a root mean square, over a tenth of the shortest bond from their places in either grain.", "lattice_constants_A": [3.303, 3.303, 3.303], "energy_J_m2": 1.241, "excess_volume_A3_per_A2": 0.13, "repeat's_area_A2": 40.1, "the_boundary's_plane_is": "no mirror or glide plane", "disturbed_atoms_per_nm2": 24.9, "net_bonds_missing_per_nm2": 2.5, "shortest_distances_A": {"bicrystal": {"Nb–Nb": 2.45}, "bulk": {"Nb–Nb": 2.86}}}, "its_electrons": {"method": "r²SCAN", "percent_reflected_at_0.15_eV_below_the_Fermi_level_at_it_and_0.15_eV_above": [51, 49, 49], "least_and_most_Bader_charge_e": {"between_the_crystals": {"Nb": [-0.3, 0.16]}, "in_the_lower_crystal": {"Nb": 0.0}}}, "structure": {"repeat_in_the_plane_A": [[4.6718, 0.0, 0.0], [0.0, 8.5826, 0.0]], "lower_crystal": {"fills_the_heights_below_A": 3.419, "vectors_A": [[-4.6718, 0.0, 0.0], [0.0, -8.5826, 0.0], [2.3359, -1.5894, 0.4495]], "atoms_A": [["Nb", 2.336, 4.291, 6.791]]}, "atoms_between_A": [["Nb", 0.0, 6.834, 3.625], ["Nb", 2.336, 5.23, 4.08], ["Nb", 0.0, 3.634, 4.553], ["Nb", 2.336, 2.037, 4.978], ["Nb", 0.0, 0.442, 5.442], ["Nb", 2.336, 7.428, 5.906], ["Nb", 0.0, 5.84, 6.333], ["Nb", 2.336, 4.246, 6.785], ["Nb", 0.0, 2.646, 7.247], ["Nb", 2.336, 1.069, 7.67], ["Nb", 0.0, 8.061, 8.147], ["Nb", 2.336, 6.465, 8.607], ["Nb", 0.0, 4.903, 8.971], ["Nb", 2.336, 3.273, 9.49], ["Nb", 0.0, 1.668, 9.954], ["Nb", 2.336, 0.142, 10.347], ["Nb", 0.0, 7.097, 10.871], ["Nb", 2.336, 5.499, 11.355], ["Nb", 0.0, 3.976, 11.488], ["Nb", 2.336, 2.44, 12.27], ["Nb", 0.0, 0.847, 12.841], ["Nb", 2.336, 7.926, 12.831], ["Nb", 0.0, 6.429, 13.602], ["Nb", 0.0, 3.556, 13.955], ["Nb", 2.336, 4.756, 14.918], ["Nb", 2.336, 1.854, 14.968], ["Nb", 2.336, 7.574, 15.264], ["Nb", 0.0, 5.731, 16.316], ["Nb", 0.0, 0.061, 16.324], ["Nb", 0.0, 2.896, 16.447], ["Nb", 2.336, 0.997, 17.689], ["Nb", 2.336, 3.863, 17.703], ["Nb", 2.336, 6.702, 17.757], ["Nb", 0.0, 7.692, 19.062], ["Nb", 0.0, 1.945, 19.083], ["Nb", 0.0, 4.83, 19.069], ["Nb", 2.336, 2.924, 20.395], ["Nb", 2.336, 5.789, 20.423], ["Nb", 2.336, 0.074, 20.405], ["Nb", 0.0, 3.876, 21.753], ["Nb", 0.0, 1.024, 21.767], ["Nb", 0.0, 6.743, 21.745], ["Nb", 2.336, 4.814, 23.128], ["Nb", 2.336, 1.964, 23.106], ["Nb", 2.336, 7.681, 23.115]], "upper_crystal": {"fills_the_heights_above_A": 23.783, "vectors_A": [[0.0, -2.8609, 0.0], [4.6718, 0.0, 0.0], [-2.3359, 0.9536, 1.3486]], "atoms_A": [["Nb", 2.336, 2.933, 20.411]]}}, "notes_on_the_results": {"doubts": ["In the transmission's longer slab r²SCAN leaves a force of 0.10 eV/Å on a relaxed atom."]}, "run_times": ["r²SCAN relaxation between two leads, in our DFT code (76 atoms): 160 s on 32 vCPUs (AMD EPYC).", "r²SCAN transmission in our DFT code (111 atoms): 589 s on 32 vCPUs (AMD EPYC 9755).", "PBEsol transmission in our DFT code (111 atoms): 662 s on 32 vCPUs (AMD EPYC 9755).", "LAK transmission in our DFT code (111 atoms): 931 s on 32 vCPUs (AMD EPYC 9755)."]}